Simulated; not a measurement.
{"property": "XPS core-level shifts at a defect", "host": "α-quartz SiO₂", "formula": "SiO2", "space_group": "P3_221", "defect": "Hf on a site of Si next to an interstitial Li", "symbol": "Hf_Si–Li_i(+1)", "charge": 1, "series": ["Core-level shifts of Li in α-quartz SiO₂", "Core-level shifts of Hf in α-quartz SiO₂", "Core-level shifts of the host's atoms around a guest on a site of Si next to an interstitial Li in α-quartz SiO₂"], "method": "Every value is calculated by DFT, and not measured, in the plane-wave PAW program VASP 6.6.1. The cell has 144 sites, on a lattice from r²SCAN in our DFT code, with one mean-value k-point, a cutoff of 410 eV and the PAW files Hf_sv_GW, Li_GW, O and Si_GW. The start is the lowest state of this charge in an earlier search of many sites, shapes and spins, in r²SCAN and HSE06. Its relaxation is in the meta-GGA r²SCAN, as a closed shell. That state's bonds, charges and core levels are used to choose at most three atoms, within 5.5 Å of the defect. On that structure, r²SCAN, the screened hybrid HSE06 and the GGA PBEsol give each one's binding energy as the difference of two total energies (ΔSCF), without and with a whole core hole. Its electron leaves the cell, the valence electrons relax, and the atoms and the other core electrons are held. The hole has no spin, and there is no spin–orbit coupling. Such an energy holds a constant of the PAW file, so only its shift is given, from a reference in the same supercell. Our own code aligns each cell with the perfect one by its far atoms' core levels, and takes out the potential of a charged defect's images, as Kumagai and Oba's point charges (Phys. Rev. B 89, 195205) in the crystal's calculated static permittivity. Bader charges are from critic2, with the smooth valence density summed in the whole density's basins, so they can differ from all-electron ones. The warm-ups start from neutral atoms' density, which in a charged cell draws a harmless warning from VASP's mixer (BRMIX).", "definitions": "A positive shift is to a higher binding energy. It's that between two peaks of one sample, with one Fermi level, in the limit of few defects. A defect that moves the Fermi level also moves all the peaks together, which isn't counted. A charged defect's own potential is counted, with no screening by free carriers or by a nearby defect of the other sign. The initial-state part is from the Kohn–Sham core level in the ground state, and the screening part is the rest, which is negative where the electrons screen the hole better than at the reference. The final state is the one that an SCF with a closed shell reached, and there are no satellites, widths or intensities. Few atoms lie beside a dilute defect, so a shift doesn't show that its peak could be seen. A small v is a vacancy.", "lab_check": "This method missed its lab check, whose mark was a mean miss of 25%. On 36 shifts of a host's atom with one or two known bonds changed, r²SCAN's mean miss was 0.63 eV, or 56% of the measured shifts' mean size (59% in HSE06 and 52% in PBEsol). Of the 34 that were measured at 0.3 eV or more, it gave 33 the right sign and 1 almost no shift, but it gave the smaller shift of Si–H in silicon the wrong sign. All are lines of O, C, Si, Ge or As, so no metal's line was checked, and none was measured at a lone defect in a bulk crystal. They are of the same bond at a surface, at an interface or in a film, where its strain, screening and charge differ. Our shift was too large in 13 of the 14 where our defect was charged (mostly O–H), and too small in 15 of the 22 where it was neutral. On 6 shifts between two forms of a guest, mostly in heavily doped or implanted samples, r²SCAN's mean miss was 2.55 eV (89%), with every sign right. Most of that miss is from two shifts in SiO₂ between forms of opposite charge, which it made about 2.5 times too large.", "known_error": "In our tests in r²SCAN, a cell about twice as large moved 35 shifts at 16 charged defects by a mean 0.02 eV (1.5% of their mean size) and at most 0.08, and 12 shifts at 6 neutral ones by a mean 0.04 eV (6%) and at most 0.15, at a deep defect in silicon. A cutoff of 600 eV with harder PAW files for the light elements moved 20 shifts by a mean 0.01 eV (0.7%). Like atoms' core levels in the perfect cells differ by up to 0.04 eV, and mostly by under 0.01, so a shift of under 0.1 eV means little. Searching 61 defects again, with three times the random moves, found a lower state at 7 of their 183 stable charges (4%).", "notes": ["In our tests on a few gas molecules, this PAW file for Hf, with its frozen core, made Hf 4f shifts from the HfO₂ molecule's line about 0.3 eV (19%) larger than all-electron ΔSCF's in PySCF."], "lines": [{"line": "Li 1s", "atom": "Li1", "which": "the defect's own Li", "neighbours_in_r²SCAN": "4 O at 1.98 to 1.99 Å and 1 Si at 2.59 Å", "Bader_charge_in_r²SCAN_e": 0.87, "against": "the line of Li_i(+1) in the same crystal", "shift_eV": {"r²SCAN": -0.2, "HSE06": -0.19, "PBEsol": -0.18}, "agreement_between_methods": "The three methods agree on the sign. They span 0.02 eV, or 11% of their mean size.", "parts_in_r²SCAN_eV": {"initial_state": -0.16, "screening": -0.04}, "alignment_and_images_included_in_r²SCAN_eV": 0.04, "reference_sites_in_r²SCAN": [{"neighbours": "4 O at 1.95 to 1.98 Å and 2 Si at 2.55 to 2.60 Å", "Bader_charge_e": 0.87}]}, {"line": "Hf 4f", "atom": "Hf2", "which": "the defect's own Hf", "neighbours_in_r²SCAN": "4 O at 1.90 to 1.97 Å", "Bader_charge_in_r²SCAN_e": 2.59, "against": "the line of Hf_Si(0) in the same crystal", "shift_eV": {"r²SCAN": 1.29, "HSE06": 1.32, "PBEsol": 1.26}, "agreement_between_methods": "The three methods agree on the sign. They span 0.06 eV, or 5% of their mean size.", "parts_in_r²SCAN_eV": {"initial_state": 1.32, "screening": -0.03}, "alignment_and_images_included_in_r²SCAN_eV": 0.74, "reference_sites_in_r²SCAN": [{"neighbours": "4 O at 1.92 to 1.93 Å", "Bader_charge_e": 2.58}]}, {"line": "O 1s", "atom": "O6", "which": "the O whose bonds the defect changes most, or one of several such, which is on or near a site of its own, 2.0 Å from the nearest part of the defect", "neighbours_in_r²SCAN": "1 Si at 1.63 Å, 1 Hf at 1.97 Å and 1 Li at 1.98 Å", "Bader_charge_in_r²SCAN_e": -1.47, "against": "the line of O in the perfect crystal", "shift_eV": {"r²SCAN": 0.56, "HSE06": 0.6, "PBEsol": 0.59}, "agreement_between_methods": "The three methods agree on the sign. They span 0.04 eV, or 7% of their mean size.", "parts_in_r²SCAN_eV": {"initial_state": 1.1, "screening": -0.54}, "alignment_and_images_included_in_r²SCAN_eV": 0.79, "reference_sites_in_r²SCAN": [{"neighbours": "2 Si at 1.61 to 1.62 Å", "Bader_charge_e": -1.62}]}], "structure_in_r²SCAN": {"shape": "One Li lies between the sites, with 4 O at 1.98 to 1.99 Å and 1 Si at 2.59 Å. One Hf lies 0.37 Å from a 4-fold site of Si, with 4 O at 1.90 to 1.97 Å. Those two atoms are 2.83 Å apart.", "largest_force_eV_per_Å": 0.03, "triplet_above_the_closed_shell_at_this_structure_and_k_point_eV": 6.58, "nearest_and_most_shifted_atoms": {"columns": "atom, x, y and z (Å from the defect's middle), Bader charge (e), and initial-state shift (eV; Hf 4f, Li 1s, O 1s and Si 2p) from its own site in the perfect crystal, or for one of the defect's own atoms from its reference", "rows": ["Li1 1.417 0.008 -0.005 +0.87 -0.16", "Hf2 -1.417 -0.008 0.005 +2.59 +1.32", "O3 -2.428 1.391 0.810 -1.42 +0.56", "O4 -2.466 -1.376 -0.807 -1.42 +0.53", "O5 -0.025 0.680 -1.194 -1.47 +1.09", "O6 -0.001 -0.695 1.182 -1.47 +1.10", "O7 2.951 -1.068 -0.629 -1.63 +1.42", "O8 2.949 1.087 0.643 -1.63 +1.44", "Si9 4.008 0.011 0.004 +3.22 +1.18", "Si10 0.444 2.077 -1.890 +3.22 +0.74", "Si11 0.457 -2.104 1.861 +3.22 +0.73", "O12 1.936 1.824 -2.438 -1.62 +0.80", "O13 1.955 -1.895 2.407 -1.62 +0.80", "Si14 2.885 -2.229 -1.797 +3.23 +0.98", "Si15 2.875 2.269 1.792 +3.23 +0.92", "Si16 -2.191 -2.486 -1.948 +3.22 +0.48", "O17 4.874 -0.632 1.182 -1.61 +0.95", "O18 4.894 0.631 -1.174 -1.61 +0.95"]}, "references": {"Hf_Si(0)": "One Hf lies on a 4-fold site of Si, with 4 O at 1.92 to 1.93 Å.", "Li_i(+1)": "One Li lies between the sites, with 4 O at 1.95 to 1.98 Å and 2 Si at 2.55 to 2.60 Å."}, "primitive_cell_Å": ["4.9192 0.0000 0.0000", "-2.4596 4.2602 0.0000", "0.0000 0.0000 5.4160"], "supercell_matrix": [[-2, 1, 0], [-2, -3, 0], [2, 1, 2]], "nearest_image_Å": 13}, "run_times": ["r²SCAN relaxation in VASP, with core levels and a triplet's single point, 2 runs (145 atoms): 736 to 741 s each on 16 vCPUs (AMD EPYC, Intel Xeon).", "r²SCAN relaxation of the perfect cell in VASP, with core levels and Bader charges (144 atoms): 271 s on 16 vCPUs (Intel Xeon).", "r²SCAN relaxation in VASP, with core levels, a triplet's single point and Bader charges (144 atoms): 820 s on 16 vCPUs (AMD EPYC).", "r²SCAN single point in VASP, and its Bader charges in critic2, 4 runs (144 to 145 atoms): 139 to 225 s each on 16 vCPUs (AMD EPYC, Intel Xeon).", "r²SCAN single points without a core hole and with each, in VASP, from a semilocal warm-up, 4 runs (144 to 145 atoms): 248 to 966 s each on 16 vCPUs (AMD EPYC).", "HSE06 single point without a core hole, in VASP, from a semilocal warm-up, 4 runs (144 to 145 atoms): 608 to 694 s each on 16 vCPUs (AMD EPYC, Intel Xeon).", "HSE06 single point with a core hole, in VASP, from a semilocal warm-up, 6 runs (144 to 145 atoms): 720 to 1,044 s each on 16 vCPUs (AMD EPYC, Intel Xeon).", "PBEsol single points without a core hole and with each, in VASP, from a semilocal warm-up, 4 runs (144 to 145 atoms): 157 to 337 s each on 16 vCPUs (AMD EPYC).", "PBEsol single point without a core hole, in VASP, from a semilocal warm-up (144 atoms): 74 s on 16 vCPUs (Intel Xeon)."]}